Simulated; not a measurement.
{"formula": "Lu2MnS4", "space_group": "Fd-3m", "property": "lattice thermal conductivity", "of": {"temperature_K": 300}, "method": {"name": "the phonons' Boltzmann equation with three-phonon, four-phonon and isotope scattering but none by spins, and wave-like tunnelling between branches, on forces from r²SCAN", "program": "The DFT code, phono3py 4.13 and FourPhonon 1.3, with our own scripts for the force constants", "known_error": "In our test of r²SCAN near 300 K on 44 crystals that are bonded in three dimensions, it lay typically 13% above single crystals' measured values and 50% above polycrystals', and one in ten was off by a factor of 2. None of those was a metal or a magnet, or held hydrogen."}, "notes": ["The conductivity is a mean over directions, for the perfect lattice as it is at 0 K, whether or not that survives to this temperature.", "The force constants were fitted to the forces in 22 randomly displaced supercells, with Born charges found by perturbation theory with PBEsol+U, on the crystal as relaxed in that, with a U of 3.9 eV on Mn.", "The strongest bonds set the cubic forces' share, which says little of a loosely held atom.", "The carriers' medians are weighted by the heat that each mode carries, and that of the free path needn't be the product of the other two. These medians follow whichever modes still carry the heat, so more scattering can raise them.", "Branches are counted from the lowest at each wavevector.", "The phonons' mesh has 729 wavevectors, and a listed mode's share of the heat is that of all its equivalent wavevectors together. The modes nearest Γ also stand for the longer waves that the mesh misses, so their shares, and those of the lowest frequencies, depend on the mesh.", "Tunnelling between branches is in the conductivity, and is left out of the shares of the heat and of the medians.", "The heat capacity and the diffusivity too are the vibrations' alone.", "Wavevectors q are in the reciprocal axes of the conventional cell.", "The remaining notes are on the crystal's structure and ground state.", "r²SCAN can choose the wrong magnetic order, or give one to a crystal that really has none."], "caution": "The crystal's structure or ground state is in some doubt; see the notes after the results.", "structure": {"origin_choice": 2, "cell": {"a": 10.899}, "sites": [["Lu", "16c", 0, 0, 0], ["Mn", "8b", 0.375, 0.375, 0.375], ["S", "32e", 0.2453, 0.2453, 0.2453]], "relaxed_in": "r²SCAN", "starting_structure": "a measured one from the Crystallography Open Database"}, "values": {"conductivity_W_per_m_K": 7.8, "isotopically_pure_conductivity_W_per_m_K": 7.8, "conductivity_in_100_nm_grains_W_per_m_K": 3.0, "frequency_below_which_heat_is_carried_in_100_nm_grains_cm-1": {"50%": 48, "90%": 101}, "percent_of_heat_by_the_lowest_three_branches_in_100_nm_grains": 58, "lattice_thermal_diffusivity_mm2_per_s": 4.7, "isochoric_heat_capacity_MJ_per_m3_K": 1.65, "heat_carriers": {"median_free_path_nm": 200, "median_speed_km_per_s": 2.2, "median_lifetime_ps": 75, "percent_of_heat_capacity_that_carries_half_the_heat": 0.45}, "frequency_below_which_heat_is_carried_cm-1": {"50%": 29, "90%": 81}, "percent_of_heat_by_frequency_cm-1": {"0 to 20": 19, "20 to 30": 31, "30 to 40": 13, "40 to 50": 12, "50 to 60": 5, "60 to 70": 3, "70 to 80": 5, "80 to 90": 5, "90 to 100": 2, "over 100": 4}, "percent_of_heat_by_branch": {"1": 25, "2": 29, "3": 23, "4": 2, "5": 1, "6": 7, "7 to 42": 12}, "modes_that_carry_the_most_heat": [{"branch": 3, "at": "q = (1/9, 1/9, 1/9)", "equivalent_wavevectors": 8, "frequency_cm-1": 27, "speed_km_per_s": 4.5, "lifetime_ps": 160, "percent_of_heat": 11.1}, {"branch": 3, "at": "q = (2/9, 0, 0)", "equivalent_wavevectors": 6, "frequency_cm-1": 28, "speed_km_per_s": 4.1, "lifetime_ps": 140, "percent_of_heat": 5.7}, {"branch": 2, "at": "q = (1/9, 1/9, 1/9)", "equivalent_wavevectors": 8, "frequency_cm-1": 12, "speed_km_per_s": 2.1, "lifetime_ps": 340, "percent_of_heat": 5.0}, {"branch": 1, "at": "q = (1/9, 1/9, 1/9)", "equivalent_wavevectors": 8, "frequency_cm-1": 12, "speed_km_per_s": 2.1, "lifetime_ps": 340, "percent_of_heat": 5.0}, {"branch": 1, "at": "q = (1/3, 1/9, 1/9)", "equivalent_wavevectors": 24, "frequency_cm-1": 25, "speed_km_per_s": 2.3, "lifetime_ps": 110, "percent_of_heat": 4.3}, {"branch": 2, "at": "q = (1/3, 1/9, 1/9)", "equivalent_wavevectors": 24, "frequency_cm-1": 26, "speed_km_per_s": 2.1, "lifetime_ps": 120, "percent_of_heat": 3.6}, {"branch": 1, "at": "q = (2/9, 0, 0)", "equivalent_wavevectors": 6, "frequency_cm-1": 17, "speed_km_per_s": 2.4, "lifetime_ps": 250, "percent_of_heat": 3.4}, {"branch": 2, "at": "q = (2/9, 0, 0)", "equivalent_wavevectors": 6, "frequency_cm-1": 17, "speed_km_per_s": 2.4, "lifetime_ps": 250, "percent_of_heat": 3.4}], "heat_capacity_weighted_anharmonic_linewidth_percent_of_frequency": 1.8, "cubic_forces_at_classical_thermal_displacements_percent_of_harmonic": 19, "four_phonon_percent_of_heat_carrying_phonons_scattering": 8, "tunnelling_percent_of_conductivity": 3}, "ground_state": {"method": "r²SCAN", "program": "dft", "energy_above_hull_meV_per_atom": 0, "magnetic_order": "antiferromagnetic"}, "notes_on_the_results": {"notes": ["The forces are those of the antiferromagnetic state that was calculated, at 0 K. Its spins then have less symmetry than the crystal, so the fit averages the force constants over their domains, and misses the harmonic forces by 0.8%. Heat that the spins carry is left out, and so is their scattering of phonons. That scattering would lower the lattice's part, above all where the spins are disordered. In our test at 300 K, MnF₂, MnO and MnTe, and NiO and Fe₂O₃ with a U, came out at 0.7 to 1.4 times their measured conductivities, but Cr₂O₃ at 3.4 times.", "The conductivity would be 8% higher without four-phonon scattering, and 1% higher in the relaxation-time approximation.", "Our own correction for the longest sound waves, which phono3py's mesh samples poorly, gives 16% of the conductivity.", "The grains' walls are taken to scatter every phonon. The conductivity in grains includes 0.17 W/(m K) of tunnelling, which was calculated again with the walls' scattering added to the modes' widths.", "By the fitted force constants, the lowest optical mode at Γ is 52 cm⁻¹, with 88% of its kinetic energy on Lu and 12% on S; and the lowest mode of the waves that double the cell, at L, is 41 cm⁻¹, moving the atoms mostly across the wavevector, with 76% of its kinetic energy on Lu and 19% on S. A mode can be low because its atoms are heavy, so these shares needn't show which atom is held most loosely.", "A separate calculation of its harmonic spectrum, by frozen waves, found no imaginary mode at its own wavevectors.", "The remaining notes are on the crystal's structure and ground state.", "Without a U, the gap in r²SCAN of a compound with moments on an open d shell can be several times too narrow."]}, "run_times": {"this_property": ["Drawing of randomly displaced supercells: 1 s on 4 vCPUs (AMD EPYC).", "r²SCAN single point, 26 runs (spin-polarised): from 45 s (84 atoms, 4 k-points) to 4.5 min (140 atoms, 2×2×2 k-mesh) on 16 vCPUs (AMD EPYC), summing to 46 min.", "PBEsol+U single point (28 atoms, 3×3×3 k-mesh, spin-polarised): 25 s on 4 vCPUs (AMD EPYC).", "PBEsol+U single point (28 atoms, 64 k-points, spin-polarised): 18 s on 16 vCPUs (AMD EPYC).", "PBEsol+U relaxation (28 atoms, 3×3×3 k-mesh, spin-polarised, 5 steps): 19 s on 16 vCPUs (AMD EPYC).", "PBEsol+U single point with band energies, 2 runs (28 atoms, 64 k-points, spin-polarised): 20 s (bands at 4 k-points) and 41 s (bands at 42 k-points) on 16 vCPUs (AMD EPYC).", "PBEsol+U DFPT permittivity and Born charges with their ground state (28 atoms, 36 k-points, further k-points of its own for the field's response, spin-polarised): 2.8 min on 16 vCPUs (AMD EPYC).", "phono3py and FourPhonon, phonon Boltzmann transport with three-phonon scattering and randomly sampled four-phonon processes, after a fit of force constants to given forces (14 atoms, 729 three-phonon q-points): 1.9 min on 16 vCPUs (AMD EPYC).", "Together these used 14 vCPU-hours."]}}